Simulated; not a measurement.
{"formula": "AgMnO2", "space_group": "C2/m", "property": "band gap", "method": {"name": "HSE06, without phonons or spin–orbit coupling", "program": "dft", "known_error": "In our tests on 44 magnetic insulators of 3d metals, HSE06 missed the measured gap, mostly an edge of absorption, by 0.7 eV on average, and was usually too wide."}, "notes": ["Whether the gap is direct is judged in the zone of the magnetic cell, which is twice as large as the crystal's primitive cell and folds its bands.", "The remaining notes are on the crystal's structure and ground state.", "r²SCAN+U can choose the wrong magnetic order, or give one to a crystal that really has none."], "caution": "The crystal's structure or ground state is in some doubt; see the notes after the results.", "structure": {"cell": {"a": 5.595, "b": 2.901, "c": 6.348, "beta": 101.94}, "sites": [["Ag", "2a", 0, 0, 0], ["Mn", "2d", 0, 0.5, 0.5], ["O", "4i", 0.099, 0, 0.3353]], "relaxed_in": "r²SCAN+U (U = 1.7 eV on Mn)", "starting_structure": "a calculated one from the Materials Cloud three-dimensional crystals database, as copied in the data set Massive Atomic Diversity"}, "values": {"band_gap_eV": 2.4, "gap_type": "indirect", "least_direct_gap_eV": 2.67, "sizes_of_the_largest_moments_within_atomic_spheres_μB": {"Mn": 3.34}}, "measured": ["Measured: band gap 1.43 eV (powder, indirect optical transition)."], "ground_state": {"method": "r²SCAN+U", "program": "dft", "energy_above_hull_meV_per_atom": 0, "band_gap_eV": 1.14, "magnetic_order": "antiferromagnetic"}, "notes_on_the_results": {"notes": ["The remaining notes are on the crystal's structure and ground state.", "In its magnetic order, a distortion strains the crystal by up to 0.3%, which is averaged out in the structure that is given."]}, "run_times": {"this_property": ["HSE06 single point with band energies (8 atoms, 72 k-points, bands at 6 k-points, spin-polarised): 19 s on 16 vCPUs (AMD EPYC)."]}}